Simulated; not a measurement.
{"formula": "Ac2GeI2", "space_group": "R-3m", "property": "effective masses", "method": {"name": "r²SCAN+rVV10 without spin–orbit coupling or phonons, as the bare bands' conductivity masses, averaged over each edge's carriers at 300 K", "program": "The DFT code and BoltzTraP2 26.3.1", "known_error": "In our tests against HSE06 with spin–orbit coupling, r²SCAN's mean masses were 8% off for the electrons of 12 semiconductors and 13% off for the holes of nine, which were mostly too light."}, "notes": ["A carrier's mass is the harmonic mean over directions.", "The distance to the next band is the least at one k-point, among the states within 0.1 eV of the edge.", "Spin–orbit coupling on its heavy atoms can change the masses markedly.", "Values are capped at 50 mₑ. A heavier mass is only rough, and the interpolation's noise can make it far too light.", "Coordinates of k are in the reciprocal axes of the conventional cell."], "caution": "The crystal's structure or ground state is in some doubt; see the notes after the results.", "values": {"electron_mass_mₑ": 0.48, "electron_masses_by_direction_mₑ": {"in the ab plane": 0.32, "along c": "over 50"}, "electron_density_of_states_mass_mₑ": 2.5, "effective_density_of_conduction_states_at_300_K_per_cm3": 9.7e+19, "conduction_bottom_at": "zone-boundary point k = (0, 0.5, 1)", "distance_to_the_next_conduction_band_eV": 1.89, "hole_mass_mₑ": 0.93, "hole_masses_by_direction_mₑ": {"in the ab plane": 0.63, "along c": 21}, "hole_density_of_states_mass_mₑ": 4.6, "effective_density_of_valence_states_at_300_K_per_cm3": 2.4e+20, "valence_top_at": "zone-boundary point k = (0.5, 0, 0.5)", "distance_to_the_next_valence_band_eV": 0.0}, "structure": {"cell": {"a": 4.651, "c": 33.017}, "sites": [["Ac", "6c", 0, 0, 0.3857], ["Ge", "3a", 0, 0, 0], ["I", "6c", 0, 0, 0.2168]], "relaxed_in": "r²SCAN+rVV10", "starting_structure": "a calculated one, made by putting other elements into a structure from the Materials Project or the Crystallography Open Database and relaxing it with the learned potential PET-OMat"}, "ground_state": {"method": "r²SCAN+rVV10", "program": "dft", "energy_above_hull_meV_per_atom": 0, "magnetic_order": "none"}, "notes_on_the_results": {"notes": ["Electrons, whose edge lies at the zone-boundary point k = (0, 0.5, 1): 0.32 mₑ in the ab plane and 77 along c, with a harmonic mean of 0.48. Their density-of-states mass, with all bands and valleys, is 2.46 mₑ. At the edge's own wavevector, the next band lies 2.26 eV higher. Among the states within 0.1 eV of the edge, that vertical distance falls to about 1.89 eV.", "The remaining notes are on the crystal's structure and ground state.", "An estimate puts this formula's other structure higher. It rests on a stored DFT result in the DFT code's r²SCAN+D4, shifted by a fit to the scale of the DFT code's r²SCAN+rVV10. Only the shift depends on a structure that a learned potential relaxed.", "At its size, the gap in r²SCAN+rVV10 is typically 20 to 40% too narrow, by our tests, and can be under half the real one."]}, "run_times": {"this_property": ["r²SCAN+rVV10 single point with band energies (5 atoms, 121 k-points, bands at 42 k-points): 35 s on 4 vCPUs (Intel Xeon).", "r²SCAN+rVV10 single point with band energies, 5 runs (5 atoms, 121 k-points): from 9 s (bands at 222 k-points) to 27 s (bands at 256 k-points) on 16 vCPUs, summing to 89 s.", "BoltzTraP2, band interpolation and Boltzmann transport (5 atoms, 3 bands, 749 irreducible k-points): 34 s on 4 vCPUs (AMD EPYC).", "Together these used 28 vCPU-minutes."]}}